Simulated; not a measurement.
{"formula": "Ni3V2O8", "space_group": "Cmce", "property": "relaxed structure and ground state", "method": {"name": "vdW-DF3-opt2", "program": "VASP 6.6.1", "in_general": "The crystal is relaxed with density functional theory in VASP, a plane-wave PAW code, using vdW-DF3-opt2, a nonlocal van der Waals functional, with spin. DFT starts from a learned potential's guess (PET-MAD or PET-OMat) where that lies near the starting structure, and from the starting structure too where the guess goes far. A few collinear magnetic orders are tried wherever a moment survives, and the relaxation keeps the starting symmetry unless such an order lowers it. All this is at 0 K, for perfectly ordered crystals, without zero-point energy, spin–orbit coupling or a Hubbard U. VASP gives the energies, forces and stresses, and our own optimiser moves the atoms and the cell, with the stress corrected for the finite cutoff.", "caveats": ["This functional's exchange is a GGA's, which makes a magnetic insulator's gap far too narrow, or closes it. In our test rev-vdW-DF2 gave NiCl₂ 1.0 eV, where HSE06 gave 4.2."]}, "notes": ["This functional's exchange is a GGA's, which makes a magnetic insulator's gap far too narrow, or closes it. In our test rev-vdW-DF2 gave NiCl₂ 1.0 eV, where HSE06 gave 4.2."], "values": {"volume_Å3_per_atom": 10.48, "density_g_per_cm3": 4.95, "formation_energy_eV_per_atom": -1.754, "band_gap_eV": 0.84, "least_direct_gap_eV": 0.88, "magnetic_order": "antiferromagnetic", "net_spin_moment_μB_per_formula_unit": 0.0, "largest_atomic_spin_moment_μB": 1.44}, "structure": {"cell": {"a": 5.86, "b": 11.379, "c": 8.171}, "sites": [["Ni", "4a", 0, 0, 0], ["Ni", "8e", 0.25, 0.1299, 0.25], ["V", "8f", 0, 0.1252, 0.6179], ["O", "8f", 0, 0.0001, 0.246], ["O", "8f", 0, 0.2468, 0.2331], ["O", "16g", 0.2392, 0.1185, 0.4963]], "relaxed_in": "vdW-DF3-opt2", "starting_structure": "a measured one from the Crystallography Open Database", "before_relaxation": {"space_group": "Cmce", "cell": {"a": 5.933, "b": 11.385, "c": 8.239}, "sites": [["Ni", "4a", 0, 0, 0], ["Ni", "8e", 0.25, 0.131, 0.25], ["V", "8f", 0, 0.124, 0.62], ["O", "8f", 0, 0.001, 0.241], ["O", "8f", 0, 0.249, 0.233], ["O", "16g", 0.237, 0.121, 0.495]]}}, "measured": ["Measured at an unlisted temperature: a = 5.933 Å, b = 11.385 Å and c = 8.239 Å (Isasi, Journal of Alloys and Compounds 322, 89, 2001; COD 1526438). The relaxed volume is 2.1% smaller. In the measured cell, the relaxed fractional coordinates put every atom within 0.05 Å of its measured place."], "notes_on_the_results": {"notes": ["Relaxed Ni₃V₂O₈: space group Cmce, 26 atoms in the primitive cell, 10.48 Å³ per atom, 4.95 g/cm³", "Neighbours: Ni1 has 6 O (2 at 2.01 and 4 at 2.04 Å) [NiO₆ octahedron, angles 83 to 97°]. Ni2 has 6 O (2 at 1.98, 2 at 2.02 and 2 at 2.08 Å) [NiO₆ octahedron, angles 87 to 96°]. V has 4 O (2 at 1.72, 1 at 1.73 and 1 at 1.81 Å) [VO₄ tetrahedron]. O1 has 1 V at 1.81 Å and 3 Ni (1 at 2.01 and 2 at 2.08 Å). O2 has 1 V at 1.73 Å and 2 Ni at 1.98 Å. O3 has 1 V at 1.72 Å and 2 Ni at 2.02 and 2.04 Å. The shortest Ni–Ni distance is 2.92 Å, Ni–V 3.33 Å and V–V 3.44 Å.", "Formation energy: −1.754 eV per atom, from ferromagnetic fcc Ni (space group Fm-3m), bcc V (space group Im-3m) and O₂ molecules.", "Magnetism: undecided, since the lowest states are too close to rank with confidence. One has a net moment of 2.0 μB per formula unit, and the results here are for another, which is antiferromagnetic, with no net moment. Spins are opposed in half of the Ni1–Ni2 pairs at 2.92 Å and in all of the Ni2–Ni2 pairs at 2.93 Å. The moments within atomic spheres, whose radii are about 0.4 of each atom's shortest bond and so grow with it, are Ni1 ±1.44; Ni2 ±1.43; V ±0.04; O1 ±0.04; O3 ±0.08 and 0.00 μB.", "This is the lowest state found from 18 collinear starts. On the structure relaxed from parallel spins, rougher runs with fewer k-points give the states these energies in meV per Ni, by the share of pairs that are opposed: half of Ni1–Ni2 at 2.92 Å, all of Ni2–Ni2 at 2.93 Å, none at 4.91 Å, none of Ni1–Ni1 at 5.03 Å and all of Ni2–Ni2 at 5.06 Å, −9.9; this order (half of Ni1–Ni2 at 2.92 Å, all of Ni2–Ni2 at 2.93 Å, none at 4.91 Å, all of Ni1–Ni1 at 5.03 Å and all of Ni2–Ni2 at 5.06 Å), −9.9; half of Ni1–Ni2 at 2.92 Å, all of Ni2–Ni2 at 2.93 Å, none at 4.91 Å, all of Ni1–Ni1 at 5.03 Å and none of Ni2–Ni2 at 5.06 Å, −8.2; all of Ni1–Ni2 at 2.92 Å, none of Ni2–Ni2 at 2.93 Å, all at 4.91 Å, none of Ni1–Ni1 at 5.03 Å and none of Ni2–Ni2 at 5.06 Å, −4.9; parallel, 0. With each relaxed and with the full k-points, this state lies 10.8 meV per Ni below parallel spins. The order that is lowest in the list ends 0.1 meV per Ni above this one. The list leaves out further states, from −5.9 up.", "Band gap (vdW-DF3-opt2): 0.84 eV, indirect, from the zone-boundary point k = (0, 1, 0) to the zone-boundary point k = (0, 0, 0.5). The least direct gap is 0.88 eV, at a point near k = (0, 0.48, 0.44). Here k is in the reciprocal axes of the conventional cell."]}, "run_times": {"this_calculation": ["The learned potential PET-OMat, first guess at the structure, which DFT may not use (26 atoms): 10 s on 4 vCPUs (AMD EPYC).", "VASP, vdW-DF3-opt2 single point, 24 runs: from 99 s (26 atoms, 45 k-points, spin-polarised, light settings) to 16 min (52 atoms, 24 k-points, spin-polarised, light settings) on 32 vCPUs, summing to 2.4 h.", "The learned potential PET-OMat, finite-difference Hessian to precondition DFT's relaxation, 3 runs (26 atoms): 12 to 17 s each on 4 vCPUs (AMD EPYC), summing to 42 s.", "VASP, vdW-DF3-opt2 relaxation, 3 runs (26 atoms, 45 k-points, spin-polarised, 4 steps): 11 to 18 min each on 32 vCPUs, summing to 45 min.", "VASP, vdW-DF3-opt2 single point with band energies (26 atoms, 90 k-points, bands at 359 k-points, spin-polarised): 2.1 h on 32 vCPUs (AMD EPYC).", "Together these used 169 vCPU-hours."]}}